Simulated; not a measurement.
{"formula": "Cu2Ga2SeS3", "space_group": "C2", "property": "point defect", "of": {"defect": "Ga on Cu's site"}, "method": {"name": "r²SCAN supercell at one k-point, searched from several starting structures in PBEsol, corrected for its size, and set against HSE06's band edges", "program": "VASP 6.6.1, with our DFT code for the band edges and the permittivity, and pydefect 0.10.1 for the correction", "known_error": "This sort of defect wasn't checked systematically, but donors' levels deeper than 0.1 eV were 0.4 eV from measured ones on average, and anion vacancies' 0.6 eV; formation energies were 0.5 eV off for Schottky and Frenkel pairs, nearly all in halides, and a like calculation of neutral oxygen vacancies was 0.8 eV off."}, "notes": ["Charges from +2 to 0 were calculated, in a supercell of 48 atoms whose images lie 10.0 Å apart. There, at one mean-value k-point, away from Γ, VASP relaxed ten defect structures with PBEsol, and then, with r²SCAN, the best at each charge that the defect held. A relaxation stops, often at its first step in the second functional, once it is predicted to gain under 4 meV more in the first or 8 meV in the second, and that gain is counted. One that runs out of steps may have up to 50 meV left. The size correction (after Kumagai and Oba) uses a static permittivity of 9.9 to 10.7 by axis.", "Only the nearest neighbours are listed, so longer bonds may be left out.", "The remaining notes are on the crystal's structure and ground state.", "r²SCAN puts Cu's and Ag's filled d levels too high, so such a compound's gap is typically 0.6 to 1.1 eV too narrow, and can close."], "caution": "Some of these results are doubtful; see the notes after them.", "values": {"host_band_gap_eV": 1.93, "stable_charges": [2, 0], "further_charges_may_be_stable": true, "transition_levels": [{"charges": "+2/0", "above_valence_band_eV": 1.3, "below_conduction_band_eV": 0.63}], "formation_energy_with_fermi_level_at_valence_band_top_eV": {"+2": -0.39, "0": 2.21}, "formation_energy_with_fermi_level_in_mid_gap_eV": 1.54, "growth_for_these_energies": {"favours_the_defect": "most", "chemical_potentials_from_elements_at_0_K_eV": {"Ga": -0.47, "Cu": 0.0}, "in_equilibrium_with": ["solid CuGaSe₂ from the Materials Project", "solid GaSe from the Materials Project"]}, "opposite_growth": {"chemical_potentials_from_elements_at_0_K_eV": {"Ga": -1.34, "Cu": 0.0}, "in_equilibrium_with": ["solid CuGaSe₂ from the Materials Project", "solid Cu₂GaSe₃ from OQMD"], "adds_to_formation_energy_eV": 0.87}}, "structure": {"cell": {"a": 11.926, "b": 5.38, "c": 5.397, "beta": 116.67}, "sites": [["Cu", "4c", 0.1324, 0, 0.8679], ["Ga", "4c", 0.1267, 0.4804, 0.3825], ["Se", "2a", 0, 0.7444, 0], ["S", "2b", 0, 0.2353, 0.5], ["S", "4c", 0.2498, 0.2355, 0.2522]], "relaxed_in": "r²SCAN", "starting_structure": "a calculated one from the Open Quantum Materials Database"}, "ground_state": {"method": "r²SCAN", "program": "our DFT code", "energy_above_hull_meV_per_atom": 5, "magnetic_order": "none"}, "notes_on_the_results": {"notes": ["Aligned by the mean electrostatic potential, HSE06's valence-band top lies 0.67 eV below r²SCAN's, and its conduction-band bottom 0.19 eV above r²SCAN's, whose gap is 1.07 eV with the supercell's settings. Unless it is said below, a deep level stays put while those edges move, so its depth changes by that edge's shift.", "The level (+2/0) takes more than one electron at once, but there the charge +1 lies 0.01 eV higher with its electron self-trapped (and its self-interaction taken out), so near that a negative U isn't shown.", "At a charge of +2, it has 3 S at 2.31 Å and 1 Se at 2.39 Å, where Cu had 3 S at 2.29 Å and 1 Se at 2.43 Å. At a charge of 0, it has 3 S at 2.47 to 2.57 Å, 2 Ga at 2.73 to 2.99 Å and 1 Cu at 2.81 Å, where Cu had 3 S at 2.29 Å and 1 Se at 2.43 Å (of which 1 Se is now 3.38 Å away), and lies 1.1 Å off the site.", "These energies put the crystal 5 meV per atom above its competing phases of other formulas, which is within the functional's error, so it is taken as level with them, which narrows the chemical potentials' range or fixes them.", "The following capture's numbers are only for information, and aren't settled, since one of its two states is never stable. At a charge of +1 the defect can capture a hole from the valence-band top, which frees 1.31 eV. The atoms then move, by 3.4 amu^½ Å in mass-weighted distance, and give 0.62 eV to phonons, so the emission peaks at 0.69 eV. Of that relaxation, 0.05 eV is the correction for the cell's size, mostly for the ions' polarisation beyond it. The motion and its forces are only those within the cell. By the forces that set off that motion, the phonons' mean energy is 29 meV, and so the Huang–Rhys factor is 22. That makes the band 0.32 eV wide at half its height in the cold, and 0.44 eV at 300 K. The two states' parabolas cross 0.19 eV up, which is the classical barrier to capture without light. Any error in HSE06's gap passes into these energies. This capture is at the level (+2/+1), 1.31 eV above the valence-band top and 0.62 eV below the conduction-band bottom. That isn't among the levels above, since the state at a charge of +1 misses being stable by 0.01 eV where it comes nearest. In that state the electron traps itself. 35% of its orbital is on one Ga, with 34% in all on three S and 7% on one Se nearby. The Ga's 3 bonds to S, of 2.31 Å, lengthen by 0.17 Å, and its bond to Se, of 2.39 Å, lengthens by 0.17 Å.", "No run was made at a negative charge, since the search stops where PBEsol shows no level of the defect's own for more electrons, so such a state isn't ruled out.", "With the Fermi level at the valence-band top, the formation energy is 0.92 eV at a charge of +1. By these runs that charge is never stable.", "With the Fermi level less than 0.19 eV above the valence-band top its energy is below zero, so it would form until it had pushed the Fermi level back."]}, "run_times": {"this_property": ["Our DFT code, r²SCAN single point (8 atoms, 60 k-points): 6 s on 4 vCPUs (AMD EPYC).", "Our DFT code, HSE06 single point (8 atoms, 5×5×5 k-mesh): 72 s on 16 vCPUs (AMD EPYC).", "Our DFT code, r²SCAN single point with band energies (8 atoms, 128 k-points, bands at 4 k-points): 9 s on 4 vCPUs (AMD EPYC).", "Our DFT code, r²SCAN DFPT Γ-point phonons, permittivity and Born charges with their ground state (8 atoms, 128 k-points, 432-point k-mesh for the density and further k-points of its own for the field's response): 2.0 min on 16 vCPUs (AMD EPYC).", "pydefect, finite-size charge corrections, 14 runs: 2 to 3 s each on 4 vCPUs (AMD EPYC), summing to 31 s.", "Its runs, timed or not, include those on the perfect crystal, and any on an element, but not those behind its hull of competing phases."]}}